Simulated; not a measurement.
{"formula": "NbB", "space_group": "Pnma", "property": "relaxed structure and formation energy", "method": {"name": "r²SCAN", "program": "dft", "known_error": "On alloys and other crystals with few anions or none in our tests, it missed measured formation enthalpies by 0.05 eV per atom and volumes by 1.5% on average. Its competing phases and elements may have used one too. Put on one zero, their energies agreed within 0.13 meV per atom in nine of ten, but about one magnetic run in fifty ended in another state."}, "notes": ["A learned potential took the relaxation's first steps, and DFT finished it. No distortion of lower symmetry was looked for, except any that an order of spins or orbitals brings, so the crystal may be unstable against one.", "The hull is built from a list of measured and predicted phases of these elements, in the same method. Most of those were relaxed by a learned potential and then loosely by DFT, which in a few left the potential's cell as it was.", "In our tests the cohesive energies of 22 transition metals missed by 0.4 eV per atom on average, and a compound carries its elements' errors in proportion.", "The states at the Fermi level are averaged over about 0.1 eV.", "The formation energy is relative to bcc Nb and α-rhombohedral B."], "structure": {"cell": {"a": 6.145, "b": 3.175, "c": 4.69}, "sites": [["Nb", "4c", 0.1747, 0.25, 0.1234], ["B", "4c", 0.0317, 0.25, 0.6004]], "relaxed_in": "r²SCAN", "before_relaxation": {"source": "a calculated one from the Alexandria database", "space_group": "Pnma", "cell": {"a": 6.179, "b": 3.187, "c": 4.71}, "sites": [["Nb", "4c", 0.1746, 0.25, 0.1228], ["B", "4c", 0.0315, 0.25, 0.6002]]}}, "values": {"formation_energy_eV_per_atom": -0.845, "energy_above_hull_meV_per_atom": 5, "cohesive_energy_eV_per_atom": 7.16, "band_gap_eV": 0.0, "states_at_fermi_level_per_eV_per_atom": 0.2, "unenhanced_sommerfeld_coefficient_mJ_per_K2_per_mol_of_atoms": 0.48, "density_g_per_cm3": 7.53, "volume_Å3_per_atom": 11.44, "magnetic_order": "none", "dimensions_of_bonding": 3, "is_polar": false, "nearest_neighbours_Å": {"B–B": 1.89, "Nb–B": 2.4}, "neighbours": {"Nb": "7 B at 2.40 to 2.61 Å and 10 Nb at 2.91 to 3.29 Å", "B": "2 B at 1.89 Å (115° apart) and 7 Nb at 2.40 to 2.61 Å"}, "lowest_mixture_of_other_formulas": [{"formula": "Nb5B6", "space_group": "Cmmm", "share_of_atoms": 0.688, "formation_energy_eV_per_atom": -0.842, "structure_is_from": "the Materials Project"}, {"formula": "Nb3B2", "space_group": "P4/mbm", "share_of_atoms": 0.312, "formation_energy_eV_per_atom": -0.713, "structure_is_from": "the Materials Project"}], "energy_above_that_mixture_meV_per_atom": -44}, "measured": ["Measured on NbB (Cmcm): Sommerfeld coefficient 0.775 mJ/(K²·mol of atoms).", "Measured on NbB (Cmcm): Sommerfeld coefficient 0.695 mJ/(K² mol of atoms) (roughly).", "Measured on NbB (B_f, Cmcm): band gap 0 eV (a metal, no gap).", "Measured on NbB (Cmcm): band gap 0 eV (a metal, no gap).", "Measured on NbB (Cmcm): density 7.5 g/cm³.", "Measured on NbB (δ, CrB type, Cmcm): density 7570 kg/m³, or 7.57 g/cm³.", "Measured on NbB (Cmcm): volume 11.39 Å³/atom (diffraction)."], "notes_on_the_results": {"notes": ["The crystal lies 5 meV per atom above another structure of this formula, a measured one (COD 1511254) in space group Cmcm. That structure has a formation energy of −0.851 eV per atom and 11.4 Å³ per atom, and is listed with 4 atoms in its primitive cell. On its own mesh of k-points, that structure's gap is zero in r²SCAN.", "No lower state came from starting with parallel spins.", "Its electrons could fill whole bands, but these overlap the next by at least 1.52 eV."]}, "run_times": {"relaxation_and_ground_state": ["The learned potential PET-MAD, first guess at the structure, which DFT may not use (8 atoms): 15 s on 4 vCPUs (Intel Xeon).", "r²SCAN single point, 5 runs (8 atoms): from 7 s (96 k-points, spin-polarised) to 14 s (936 k-points) on 4 vCPUs (AMD EPYC), summing to 52 s.", "r²SCAN relaxation (8 atoms, 400 k-points, 7 steps): 6 s on 16 vCPUs (AMD EPYC).", "r²SCAN single point with band energies (8 atoms, 500 k-points, bands at 408 k-points): 6 s on 16 vCPUs (AMD EPYC).", "Together these used 7.7 vCPU-minutes."]}}